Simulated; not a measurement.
{"formula": "Sr3GeCl2", "space_group": "Immm", "property": "effective masses", "method": {"name": "r²SCAN+rVV10 without spin–orbit coupling or phonons, as the bare bands' conductivity masses, averaged over each edge's carriers at 300 K", "program": "The DFT code and BoltzTraP2 26.3.1", "known_error": "Our tests don't cover masses that fail their checks, or that are from a gap under 0.1 eV."}, "caution": "Some of these results are doubtful; see the notes after them.", "structure": {"cell": {"a": 4.535, "b": 6.142, "c": 13.213}, "sites": [["Sr", "2a", 0, 0, 0], ["Sr", "4i", 0, 0, 0.3465], ["Ge", "2d", 0.5, 0, 0.5], ["Cl", "4j", 0.5, 0, 0.1732]], "relaxed_in": "r²SCAN+rVV10", "starting_structure": "a calculated one, made by putting other elements into a structure from the Materials Project or the Crystallography Open Database and relaxing it with the learned potential PET-OMat"}, "values": {"electron_mass_mₑ": null, "hole_mass_mₑ": null}, "ground_state": {"method": "r²SCAN+rVV10", "program": "dft", "energy_above_hull_meV_per_atom": 32, "magnetic_order": "none"}, "notes_on_the_results": {"notes": ["Carrier masses, by BoltzTraP2 on the DFT code's bands in r²SCAN+rVV10 without spin–orbit coupling, whose gap is 0.07 eV. They are averaged over the carriers in all of a band edge's valleys at 300 K, with one relaxation time. Below, k is in the reciprocal axes of the conventional cell. The figures in these notes are only a guide, and aren't given as values.", "Electrons, whose edge lies at the zone-boundary point k = (0, 0, 1): 0.21 mₑ along a, 0.44 along c and 0.67 along b, with a harmonic mean of 0.35. Their density-of-states mass, with all bands and valleys, is 0.54 mₑ. At the edge's own wavevector, the next band lies 1.58 eV higher. Among the states within 0.1 eV of the edge, that vertical distance falls to about 0.69 eV.", "Holes, whose edge lies at Γ: 0.14 mₑ along a, 1.24 along b and 3.08 along c, with a harmonic mean of 0.36. Their density-of-states mass, with all bands and valleys, is 0.67 mₑ. At the edge's own wavevector, the next band lies 0.75 eV lower. Among the states within 0.1 eV of the edge, that vertical distance falls to about 0.62 eV.", "With a gap under 0.1 eV the masses are unsure, since a slight error in the levels could close it, or change a light mass greatly.", "The remaining notes are on the crystal's structure and ground state.", "In r²SCAN+rVV10, a gap as narrow as this crystal's is often half the real one, or less."]}, "run_times": {"this_property": ["r²SCAN+rVV10 single point with band energies (6 atoms, 243 k-points, bands at 65 k-points): 22 s on 4 vCPUs (Intel Xeon).", "r²SCAN+rVV10 single point with band energies, 5 runs (6 atoms, 243 k-points): from 7 s (bands at 251 k-points) to 11 s (bands at 320 k-points) on 16 vCPUs (Intel Xeon), summing to 44 s.", "BoltzTraP2, band interpolation and Boltzmann transport (6 atoms, 3 bands, 743 irreducible k-points): 24 s on 4 vCPUs (AMD EPYC).", "Together these used 15 vCPU-minutes."]}}